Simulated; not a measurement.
{"series": "Loss of NHtBu from Y(NHtBu)Z2 as a radical, in the gas", "what_changes": "the ligand Z, which stays", "about": "These values are gathered from the members' own records, and the series may have further members that aren't given here. A pair of members is compared in the methods that have both. The methods disagree on it if two put it in opposite orders, each by more than any stated margin, and it's otherwise too close to tell if one is within that margin. Signs are counted likewise. A percentage is null where the mean size is within the margin. Agreement between methods doesn't show that they're right.", "quantities": [{"quantity": "the reaction's enthalpy at 298 K, in kJ/mol", "methods_and_checks": ["Single points, in Gaussian bases, on PBE0-D3(BJ) structures, with shared vibrational and spin–orbit terms. CCSD(T) is in a triple-zeta basis, with MP2's correction to quadruple zeta. A member may never have been made. The check that follows covers only the members that are marked as within it. On 30 measured transition metals' bond enthalpies (nearly all to F, Cl or methyl, and none of them to Zr or Hf), ωB97M-V is off by a mean of 18 kJ/mol (4.8%), and passes the marks that were set beforehand."], "members": [{"member": "YCp2(NHtBu) (Z = Cp)", "note": "The DFT code warned of YCp2 in CCSD(T) (large singles), so that method's value is less sure.", "ωB97M-V": 393.2, "PBE0-D3(BJ)": 370.9, "r²SCAN-D4": 366.8, "ωB97M(2)": 386.5, "CCSD(T)": 393.4}, {"member": "YCl2(NHtBu) (Z = Cl)", "ωB97M-V": 402.8, "PBE0-D3(BJ)": 386.7, "r²SCAN-D4": 381.1, "ωB97M(2)": 396.7, "CCSD(T)": 403.7}, {"member": "Y(NHtBu)3 (Z = NHtBu, tert-butylamido)", "ωB97M-V": 391.2, "PBE0-D3(BJ)": 368.1, "r²SCAN-D4": 359.6, "ωB97M(2)": 380.3, "CCSD(T)": 388.0}], "agreement": {"margin": 4.0, "all methods": {"on_each_member's_sign": {"agree": 3, "disagree": 0}, "on_each_pair's_order": {"agree": 2, "disagree": 0, "too_close_to_tell": 1}}, "PBE0-D3(BJ) against ωB97M-V": {"on_each_member's_sign": {"agree": 3, "disagree": 0}, "on_each_pair's_order": {"agree": 2, "disagree": 0, "too_close_to_tell": 1}, "mean_difference": -20.5, "mean_absolute_difference_as_percent_of_the_mean_size": 5.2, "mean_absolute_difference_in_changes_between_members_as_percent_of_their_mean_size": 60.3}, "r²SCAN-D4 against ωB97M-V": {"on_each_member's_sign": {"agree": 3, "disagree": 0}, "on_each_pair's_order": {"agree": 2, "disagree": 0, "too_close_to_tell": 1}, "mean_difference": -26.6, "mean_absolute_difference_as_percent_of_the_mean_size": 6.7, "mean_absolute_difference_in_changes_between_members_as_percent_of_their_mean_size": 85.3}, "ωB97M(2) against ωB97M-V": {"on_each_member's_sign": {"agree": 3, "disagree": 0}, "on_each_pair's_order": {"agree": 2, "disagree": 0, "too_close_to_tell": 1}, "mean_difference": -7.9, "mean_absolute_difference_as_percent_of_the_mean_size": 2.0, "mean_absolute_difference_in_changes_between_members_as_percent_of_their_mean_size": 41.4}, "CCSD(T) against ωB97M-V": {"on_each_member's_sign": {"agree": 3, "disagree": 0}, "on_each_pair's_order": {"agree": 2, "disagree": 0, "too_close_to_tell": 1}, "mean_difference": -0.7, "mean_absolute_difference_as_percent_of_the_mean_size": 0.4, "mean_absolute_difference_in_changes_between_members_as_percent_of_their_mean_size": 35.3}}}, {"quantity": "the length of the bond that breaks, in Å", "methods_and_checks": ["Relaxed in PBE0-D3(BJ), in the DFT code. On 33 measured gas-phase bond lengths, PBE0-D3(BJ) is off by a mean of 0.009 Å (0.5%), and passes the marks that were set beforehand."], "members": [{"member": "YCp2(NHtBu) (Z = Cp)", "PBE0-D3(BJ)": 2.156}, {"member": "YCl2(NHtBu) (Z = Cl)", "PBE0-D3(BJ)": 2.097}, {"member": "Y(NHtBu)3 (Z = NHtBu, tert-butylamido)", "PBE0-D3(BJ)": 2.157}]}]}